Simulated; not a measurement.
{"formula": "BiCuO3", "space_group": "P2_1/c", "property": "relaxed structure and formation energy", "method": {"name": "r²SCAN", "program": "dft", "known_error": "On oxides and halides in our tests, it missed measured formation enthalpies by 0.07 eV per atom and volumes by 1% on average. Its competing phases and elements may have used any of our builds. Put on one zero, their energies agreed within 0.13 meV per atom in nine of ten, but about one magnetic run in fifty ended in another state."}, "notes": ["A learned potential took the relaxation's first steps, and DFT finished it. No distortion of lower symmetry was looked for, except any that an order of spins or orbitals brings, so the crystal may be unstable against one.", "The values with spin–orbit coupling rest on a further run, with no atom moved. All the others leave it out. In our tests on four compounds of Pb, formation energies lay 0.12 eV per atom below measured enthalpies on average without the coupling, and 0.03 below with it.", "The hull is built from a list of measured and predicted phases of these elements, in the same method. Most of those were relaxed by a learned potential and then loosely by DFT, which in a few left the potential's cell as it was.", "In our tests the cohesive energies of 22 transition metals missed by 0.4 eV per atom on average, and a compound carries its elements' errors in proportion.", "Without spin–orbit coupling, which lowers free atoms of Tl, Pb, Bi and Po, the cohesive energy is too high.", "A label such as O1 counts that element's sites, in the structure's order.", "The formation energy is relative to rhombohedral Bi, fcc Cu and O₂ molecules.", "r²SCAN binds monovalent Cu in oxides too weakly against divalent Cu and the metal, by about 0.1 eV for each Cu atom in our test against measurement. So it makes Cu₂O unstable against CuO and Cu, though the real one is stable.", "r²SCAN puts Cu's and Ag's filled d levels too high, so such a compound's gap is typically 0.8 to 1.5 eV too narrow, and can close."], "caution": "Some of these results are doubtful; see the notes after them.", "structure": {"cell": {"a": 6.243, "b": 5.168, "c": 8.63, "beta": 102.12}, "sites": [["Bi", "4e", 0.1897, 0.2059, 0.1538], ["Cu", "4e", 0.4043, 0.7162, 0.0534], ["O", "4e", 0.13, 0.6886, 0.5639], ["O", "4e", 0.3147, 0.0999, 0.4556], ["O", "4e", 0.4975, 0.0002, 0.8292]], "relaxed_in": "r²SCAN", "before_relaxation": {"source": "a calculated one from the Alexandria database", "space_group": "P2_1/c", "cell": {"a": 6.399, "b": 5.263, "c": 8.773, "beta": 104.04}, "sites": [["Bi", "4e", 0.198, 0.2047, 0.1514], ["Cu", "4e", 0.4042, 0.7147, 0.051], ["O", "4e", 0.1323, 0.6882, 0.5586], ["O", "4e", 0.3145, 0.1009, 0.4516], ["O", "4e", 0.4937, 0.0052, 0.8281]]}}, "values": {"formation_energy_eV_per_atom": -0.934, "energy_above_hull_meV_per_atom": 52, "cohesive_energy_eV_per_atom": 3.87, "band_gap_eV": 0.67, "gap_is_direct": false, "least_direct_gap_eV": 0.98, "density_g_per_cm3": 7.82, "volume_Å3_per_atom": 13.61, "magnetic_order": "none", "formation_energy_with_spin_orbit_eV_per_atom": -0.847, "band_gap_with_spin_orbit_eV": 0.64, "least_direct_gap_with_spin_orbit_eV": 0.96, "dimensions_of_bonding": 3, "is_polar": false, "nearest_neighbours_Å": {"Cu–O": 1.8, "Bi–O": 2.19}, "neighbours": {"Bi": "6 O at 2.19 to 2.66 Å", "Cu": "6 O (4 at 1.80 to 1.87 and 2 at 2.58 to 2.59 Å) [CuO₄ square, angles 84 to 94°]", "O1": "1 Cu at 1.80 Å and 2 Bi at 2.19 and 2.44 Å", "O2": "2 Cu at 1.87 Å (96° apart) and 2 Bi at 2.26 and 2.62 Å", "O3": "3 Cu (1 at 1.81, 1 at 2.58 and 1 at 2.59 Å) and 2 Bi at 2.20 and 2.66 Å"}, "shortest_distances_of_other_pairs_Å": {"Cu–Cu": 2.78, "Bi–Cu": 3.07, "Bi–Bi": 3.81}, "lowest_mixture_of_other_formulas": [{"formula": "BiCu2O4", "space_group": "I4_1/a", "share_of_atoms": 0.7, "formation_energy_eV_per_atom": -0.937, "structure_is_from": "our own calculations"}, {"formula": "BiO2", "space_group": "C2/c", "share_of_atoms": 0.3, "formation_energy_eV_per_atom": -1.1, "structure_is_from": "the Materials Project"}], "energy_above_that_mixture_meV_per_atom": 52}, "notes_on_the_results": {"notes": ["With a gap as narrow as this crystal's, r²SCAN can put the wrong valley lowest, as it does in Ge.", "Through its 6 O, Bi shares a face with 1 Cu, edges with 1 Bi and 3 Cu, and corners with 4 Bi (Bi–O–Bi 126 to 147°) and 3 Cu. Through its 6 O, Cu shares a face with 1 Bi, edges with 3 Bi and 2 Cu, and corners with 3 Bi and 4 Cu (Cu–O–Cu 114 to 148°).", "Another structure of this formula, one from Alexandria in space group Pnma, lies 13 meV per atom above the crystal.", "No lower state came from starting with parallel or opposed spins.", "The band gap is indirect, from the zone-boundary point k = (0.5, 0, 0) to a point near k = (0, 0.43, 0). The least direct gap lies at a point near k = (0, 0.43, 0.13). Here k is in the reciprocal axes of the conventional cell."]}, "run_times": {"relaxation_and_ground_state": ["The learned potential PET-MAD, first guess at the structure, which DFT may not use (20 atoms): 13 s on 4 vCPUs (AMD EPYC).", "r²SCAN single point, 4 runs (20 atoms): from 9 s (48 k-points, light settings) to 27 s (48 k-points, spin-polarised, light settings) on 4 vCPUs (AMD EPYC), summing to 68 s.", "r²SCAN single point, 2 runs (20 atoms): 10 s (144 k-points) and 17 s (150 k-points) on 16 vCPUs.", "r²SCAN relaxation (20 atoms, 72 k-points, 6 steps): 14 s on 16 vCPUs (AMD EPYC).", "r²SCAN single point with band energies, 3 runs (20 atoms, 80 k-points): from 9 s (bands at 10 k-points) to 23 s (bands at 162 k-points) on 16 vCPUs (AMD EPYC), summing to 44 s.", "r²SCAN+SOC single point with band energies (20 atoms, 48 k-points, bands at 15 k-points): 21 s on 16 vCPUs (AMD EPYC).", "Together these used 34 vCPU-minutes."]}}